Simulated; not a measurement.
{"formula": "RbCu(SeO4)2", "space_group": "C2/m", "property": "magnetic ground state among collinear orders", "method": {"name": "r²SCAN", "program": "dft", "known_error": "On insulators without a U in our tests, it told rightly whether a magnet has a net moment or is an antiferromagnet in 124 of 135, missed measured ordered moments by 0.4 μB on average, and gave an order to 9 of 22 that really have none. Its competing phases and elements may have used any of our builds. Put on one zero, their energies agreed within 0.13 meV per atom in nine of ten, but about one magnetic run in fifty ended in another state."}, "notes": ["In our tests on oxides and fluorides of Cu or Ag that is beyond divalent, the gap in r²SCAN was typically 45 to 65% narrower than HSE06's, which may itself be too wide."], "values": {"magnetic_order": "none", "kind_of_order_is_decided_in_this_method": true, "net_moment_μB_per_formula_unit": 0.0}, "structure": {"cell": {"a": 10.728, "b": 5.139, "c": 7.524, "beta": 117.06}, "sites": [["Rb", "2a", 0, 0, 0], ["Cu", "2d", 0, 0.5, 0.5], ["Se", "4i", 0.1905, 0, 0.6455], ["O", "4i", 0.1793, 0, 0.4249], ["O", "4i", 0.3441, 0, 0.8337], ["O", "8j", 0.105, 0.2562, 0.6861]], "relaxed_in": "r²SCAN", "starting_structure": "a calculated one, made by putting other elements into a structure from the Materials Project or the Crystallography Open Database and relaxing it with the learned potential PET-OMat"}, "ground_state": {"method": "r²SCAN", "program": "dft", "energy_above_hull_meV_per_atom": 50}, "notes_on_the_results": {"notes": ["No moments survive from a start with parallel spins."]}}